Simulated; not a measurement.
{"formula": "MgBeS2", "space_group": "P-4m2", "property": "effective masses", "method": {"name": "r²SCAN without spin–orbit coupling or phonons, as the bare bands' conductivity masses, averaged over each edge's carriers at 300 K", "program": "The DFT code and BoltzTraP2 26.3.1", "known_error": "In our tests against HSE06 with spin–orbit coupling, r²SCAN's mean masses were 8% off for the electrons of 12 semiconductors and 13% off for the holes of nine, which were mostly too light."}, "notes": ["A carrier's mass is the harmonic mean over directions.", "The distance to the next band is the least at one k-point, among the states within 0.1 eV of the edge.", "The remaining notes are on the crystal's structure and ground state.", "The gap in r²SCAN is typically 20 to 30% too narrow, by our tests."], "values": {"electron_mass_mₑ": 0.47, "electron_masses_by_direction_mₑ": {"in the ab plane": 0.4, "along c": 0.77}, "electron_density_of_states_mass_mₑ": 0.5, "effective_density_of_conduction_states_at_300_K_per_cm3": 8.7e+18, "conduction_bottom_at": "Γ", "distance_to_the_next_conduction_band_eV": 0.75, "hole_mass_mₑ": 1.0, "hole_masses_by_direction_mₑ": {"in the ab plane": 0.85, "along c": 1.8}, "hole_density_of_states_mass_mₑ": 3.1, "effective_density_of_valence_states_at_300_K_per_cm3": 1.3e+20, "valence_top_at": "Γ", "distance_to_the_next_valence_band_eV": 0.0}, "structure": {"cell": {"a": 3.669, "c": 5.435}, "sites": [["Mg", "1a", 0, 0, 0], ["Be", "1c", 0.5, 0.5, 0.5], ["S", "2g", 0, 0.5, 0.2881]], "relaxed_in": "r²SCAN", "starting_structure": "a calculated one from the Alexandria database"}, "ground_state": {"method": "r²SCAN", "program": "dft", "energy_above_hull_meV_per_atom": 104, "magnetic_order": "none"}, "notes_on_the_results": {"notes": ["Two bands meet at the valence top, to within 5 meV."]}, "run_times": {"this_property": ["r²SCAN single point with band energies, 7 runs (4 atoms, 108 k-points): from 4 s (bands at 1 k-point) to 10 s (bands at 320 k-points) on 4 vCPUs (AMD EPYC), summing to 55 s.", "BoltzTraP2, band interpolation and Boltzmann transport (4 atoms, 5 bands, 798 irreducible k-points): 60 s on 4 vCPUs (AMD EPYC).", "Together these used 7.7 vCPU-minutes."]}}